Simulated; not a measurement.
{"formula": "Mg3Rh4Si", "space_group": "I4/mmm", "property": "relaxed structure and formation energy", "method": {"name": "r²SCAN", "program": "dft", "known_error": "On alloys and other crystals with few anions or none in our tests, it missed measured formation enthalpies by 0.05 eV per atom and volumes by 1.5% on average. Its competing phases and elements may have used one too. Put on one zero, their energies agreed within 0.13 meV per atom in nine of ten, but about one magnetic run in fifty ended in another state."}, "notes": ["A learned potential took the relaxation's first steps, and DFT finished it. No distortion of lower symmetry was looked for, except any that an order of spins or orbitals brings, so the crystal may be unstable against one.", "The hull is built from a list of measured and predicted phases of these elements, in the same method. Most of those were relaxed by a learned potential and then loosely by DFT, which in a few left the potential's cell as it was.", "In our tests the cohesive energies of 22 transition metals missed by 0.4 eV per atom on average, and a compound carries its elements' errors in proportion.", "The states at the Fermi level are averaged over about 0.1 eV.", "A label such as Mg1 counts that element's sites, in the structure's order.", "The formation energy is relative to hcp Mg, fcc Rh and diamond Si."], "structure": {"cell": {"a": 4.26, "c": 12.252}, "sites": [["Mg", "2a", 0, 0, 0], ["Mg", "4e", 0, 0, 0.2489], ["Rh", "8g", 0, 0.5, 0.1169], ["Si", "2b", 0, 0, 0.5]], "relaxed_in": "r²SCAN", "before_relaxation": {"source": "a calculated one from the Alexandria database", "space_group": "I4/mmm", "cell": {"a": 4.299, "c": 12.38}, "sites": [["Mg", "2a", 0, 0, 0], ["Mg", "4e", 0, 0, 0.2489], ["Rh", "8g", 0, 0.5, 0.1169], ["Si", "2b", 0, 0, 0.5]]}}, "values": {"formation_energy_eV_per_atom": -0.699, "energy_above_hull_meV_per_atom": 1, "cohesive_energy_eV_per_atom": 4.64, "band_gap_eV": 0.0, "states_at_fermi_level_per_eV_per_atom": 0.31, "unenhanced_sommerfeld_coefficient_mJ_per_K2_per_mol_of_atoms": 0.74, "density_g_per_cm3": 7.66, "volume_Å3_per_atom": 13.9, "magnetic_order": "none", "dimensions_of_bonding": 3, "is_polar": false, "nearest_neighbours_Å": {"Mg–Rh": 2.57, "Rh–Si": 2.57}, "neighbours": {"Mg1": "8 Rh at 2.57 Å, 4 Si at 3.01 Å and 2 Mg at 3.05 Å", "Mg2": "8 Rh (4 at 2.67 and 4 at 2.69 Å), 5 Mg (4 at 3.01 and 1 at 3.05 Å) and 1 Si at 3.08 Å", "Rh": "6 Mg (2 at 2.57, 2 at 2.67 and 2 at 2.69 Å), 2 Si at 2.57 Å and 5 Rh (1 at 2.86 and 4 at 3.01 Å)", "Si": "8 Rh at 2.57 Å and 6 Mg (4 at 3.01 and 2 at 3.08 Å)"}, "lowest_mixture_of_other_formulas": [{"formula": "Mg2Rh3Si", "space_group": "Cmmm", "share_of_atoms": 0.5, "formation_energy_eV_per_atom": -0.768, "structure_is_from": "Alexandria"}, {"formula": "Mg5Rh6Si", "space_group": "Cmmm", "share_of_atoms": 0.5, "formation_energy_eV_per_atom": -0.632, "structure_is_from": "Alexandria"}], "energy_above_that_mixture_meV_per_atom": 1}, "notes_on_the_results": {"notes": ["Another structure of this formula, one built by analogy with a form of Mg₃Rh₄Sb, in space group R-3m, lies 5 meV per atom below the crystal, which counts as a tie, and has nearly the same volume.", "The relaxed crystal is itself among the listed phases, one from Alexandria.", "No lower state came from starting with parallel spins."]}, "run_times": {"relaxation_and_ground_state": ["The learned potential PET-MAD, first guess at the structure, which DFT may not use (8 atoms): 14 s on 4 vCPUs (Intel Xeon).", "r²SCAN single point, 5 runs (8 atoms): from 7 s (256 k-points, light settings) to 18 s (800 k-points) on 4 vCPUs (AMD EPYC), summing to 57 s.", "r²SCAN relaxation (8 atoms, 400 k-points, 6 steps): 15 s on 4 vCPUs (AMD EPYC).", "r²SCAN single point with band energies (8 atoms, 400 k-points, bands at 184 k-points): 14 s on 4 vCPUs (AMD EPYC).", "Together these used 6.7 vCPU-minutes."]}}